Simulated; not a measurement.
{"material": "amorphous Si₆₆C₃₄ at 2.531 g/cm³", "family": "covalent amorphous films", "design": {"base": "Si", "second": "C", "second_percent": 34, "third": null, "third_percent": 0, "fourth": null, "fourth_percent": 0, "packing": 102}, "nominal_atomic_percent": {"C": 34.0, "Si": 66.0}, "method": "One cell of this glass, which learned potentials quenched from the melt and DFT then relaxed. One cell's values scatter about the glass's. Springs hindered gas molecules from forming while it was hot, and where there is Si they also hinder any O from bonding to C or H. The density is an input. So fast a quench leaves far more dangling bonds than a real film has, and the composition may really crystallise or unmix. VASP then calculated the cells in r²SCAN+rVV10 at one k-point, without spin. A learned potential proposes how the ions follow a strain or a field, and directions in which it slides are pinned. That can leave one cell's modulus a fifth too high. The moduli are Voigt's averages, an upper bound. Neighbours are counted within 0.4 Å of the sum of their covalent radii but not across four-membered rings, and their means are over the atoms other than hydrogen. The mean bond length averages each kind of bond's median, and leaves out bonds to hydrogen. The formation energy is from the elements' crystals and molecules, with no correction. The electrons' responses are plain r²SCAN's. The spectrum is of independent electrons on a finer mesh, with the empty bands raised by HSE06's shift. The index is at 633 nm, from ε∞ in a finite field, with that spectrum's dispersion.", "check_against_measurements": {"summary": "Against measurements on deposited films, at their measured densities, this method's mean error, and its root-mean-square error in a change, were: Young's modulus 15% high and 31% (9 cases, and 4 with no value); index 31% high and 76% (10 cases, and 7 with no value); dielectric constant κ 4% low and 23% (13 cases, and 1 with no value). Over amorphous materials of all sorts, they were 1% high and 2% for 50 bond lengths, and 1% high and 13% for 53 coordination numbers. The index did no better than predicting no change. No formation energy or thermal conductivity was compared.", "properties": {"Young's modulus": {"bar": "missed, with an error in a change of 31%, against a bar of 22% and 143% for predicting no change", "least_change_taken_as_resolved": "37%"}, "dielectric constant κ": {"bar": "missed, with an error in a change of 23%, against a bar of 15% and 40% for predicting no change", "least_change_taken_as_resolved": "27%"}, "mean bond length": {"bar": "missed, with an error in a change of 2.7% among films, against a bar of 2% and 22% for predicting no change", "least_change_taken_as_resolved": "4%"}, "mean coordination number": {"bar": "missed, with an error in a change of 13% (15% among films), against a bar of 10% and 69% for predicting no change", "least_change_taken_as_resolved": "17%"}}, "failed": {"refractive index": "an error in a change of 76%, against a bar of 3.5% and 18% for predicting no change"}}, "atoms_in_the_cell": {"C": 34, "Si": 66}, "density_g_per_cm3": 2.531, "youngs_modulus_gpa": 168.866, "mean_coordination": 3.94, "mean_bond_length_angstrom": 2.082, "formation_energy_ev_per_atom": 0.277, "pressure_gpa": -6.389, "bulk_modulus_gpa": 90.253, "shear_modulus_gpa": 71.062, "hse06_gap_between_levels_at_gamma_ev": 0.483, "failures": ["It gave no response to a field. Its ε∞ was very uneven or far too large, as a level in the gap can make it, and is left out."], "structure_from_the_learned_potential": {"cubic_cell_side_angstrom": 11.406, "positions_angstrom": {"C": [[3.001, 2.309, 3.555], [4.386, 4.114, 5.25], [0.281, 1.542, 7.536], [5.886, 6.658, 6.251], [2.64, 11.086, 11.19], [0.366, 3.815, 9.471], [0.03, 9.538, 0.197], [7.31, 8.824, 8.025], [7.619, 4.483, 4.438], [10.571, 3.856, 5.961], [9.536, 6.632, 0.445], [9.358, 11.154, 8.51], [10.012, 8.04, 9.047], [0.531, 6.179, 7.317], [7.916, 8.76, 4.85], [10.163, 5.77, 3.457], [0.788, 5.191, 1.358], [2.169, 3.855, 7.272], [0.929, 10.248, 8.75], [2.917, 1.71, 8.925], [6.692, 4.21, 7.171], [0.83, 0.206, 2.231], [1.556, 4.989, 4.424], [4.021, 9.858, 8.45], [1.965, 2.592, 0.763], [3.122, 4.905, 10.534], [8.912, 6.31, 6.687], [8.949, 3.234, 8.388], [11.23, 0.979, 10.679], [2.703, 7.829, 0.924], [3.639, 5.024, 2.193], [11.23, 2.906, 3.003], [10.464, 8.97, 6.547], [0.932, 7.0, 10.248]], "Si": [[4.958, 4.304, 10.672], [10.756, 10.683, 3.174], [7.922, 2.612, 4.716], [2.209, 6.948, 6.736], [6.37, 0.999, 8.68], [9.816, 9.052, 4.798], [1.801, 6.887, 4.335], [4.441, 8.626, 9.91], [0.825, 4.677, 6.161], [2.244, 1.999, 7.212], [3.066, 9.077, 6.969], [7.492, 7.607, 6.456], [9.314, 5.179, 5.143], [10.707, 3.111, 7.853], [3.158, 4.199, 3.818], [0.959, 8.508, 1.531], [8.095, 2.607, 9.989], [0.304, 2.758, 11.088], [2.772, 6.858, 10.643], [9.807, 10.019, 1.061], [7.246, 7.851, 3.129], [3.397, 1.363, 0.337], [3.565, 9.554, 0.518], [10.436, 7.26, 7.286], [11.06, 0.63, 6.007], [1.695, 10.137, 3.049], [11.036, 7.474, 3.492], [4.581, 2.054, 9.794], [4.445, 1.58, 2.523], [5.891, 10.12, 7.606], [4.991, 8.376, 3.389], [0.18, 8.75, 9.876], [3.371, 6.926, 2.453], [4.821, 8.117, 5.684], [8.226, 4.97, 7.984], [0.697, 9.962, 6.837], [6.071, 1.103, 4.34], [8.339, 8.165, 0.814], [7.137, 5.345, 2.803], [2.382, 4.438, 0.858], [8.111, 0.053, 9.911], [9.432, 6.467, 9.938], [9.199, 5.287, 1.796], [1.402, 1.958, 2.531], [2.662, 11.112, 9.296], [7.045, 10.491, 5.468], [6.136, 4.839, 5.529], [7.584, 2.532, 7.214], [6.836, 8.199, 9.887], [2.185, 3.662, 9.164], [3.936, 2.155, 5.248], [8.819, 0.338, 6.752], [4.043, 10.409, 2.698], [6.772, 5.827, 9.834], [11.153, 0.324, 8.916], [9.152, 9.373, 8.088], [10.145, 3.063, 1.41], [0.049, 6.558, 0.512], [0.184, 5.65, 9.165], [5.276, 4.208, 1.696], [10.393, 2.444, 4.636], [0.274, 4.73, 3.072], [0.851, 11.206, 0.357], [3.551, 4.947, 6.764], [9.548, 0.965, 0.192], [5.54, 5.554, 7.862]]}}, "structure_relaxed_by_dft": {"cubic_cell_side_angstrom": 11.406, "positions_angstrom": {"C": [[2.985, 2.346, 3.531], [4.405, 4.112, 5.242], [0.298, 1.53, 7.524], [5.866, 6.659, 6.269], [2.674, 11.066, 11.226], [0.358, 3.811, 9.45], [0.072, 9.496, 0.198], [7.298, 8.812, 8.079], [7.628, 4.486, 4.425], [10.573, 3.865, 5.94], [9.52, 6.566, 0.365], [9.353, 11.234, 8.56], [10.043, 8.065, 9.034], [0.534, 6.2, 7.28], [7.871, 8.784, 4.864], [10.149, 5.783, 3.429], [0.742, 5.151, 1.329], [2.157, 3.849, 7.257], [0.952, 10.241, 8.748], [2.921, 1.692, 8.913], [6.728, 4.233, 7.189], [0.839, 0.168, 2.263], [1.545, 5.017, 4.415], [4.044, 9.829, 8.477], [1.965, 2.57, 0.759], [3.067, 4.872, 10.533], [8.917, 6.358, 6.653], [8.984, 3.296, 8.342], [11.231, 0.936, 10.72], [2.704, 7.812, 0.907], [3.598, 5.034, 2.185], [11.223, 2.895, 3.004], [10.429, 9.038, 6.56], [0.963, 6.998, 10.212]], "Si": [[4.888, 4.293, 10.702], [10.835, 10.582, 3.191], [7.887, 2.595, 4.707], [2.216, 6.954, 6.708], [6.336, 0.95, 8.693], [9.779, 9.086, 4.813], [1.783, 6.923, 4.3], [4.443, 8.585, 9.956], [0.819, 4.69, 6.135], [2.244, 1.99, 7.194], [3.074, 9.074, 6.991], [7.479, 7.624, 6.46], [9.313, 5.209, 5.126], [10.738, 3.116, 7.831], [3.142, 4.221, 3.814], [0.999, 8.473, 1.537], [8.283, 3.0, 10.034], [0.286, 2.74, 11.082], [2.774, 6.837, 10.624], [9.864, 9.9, 1.11], [7.24, 7.819, 3.116], [3.425, 1.354, 0.362], [3.594, 9.54, 0.581], [10.44, 7.314, 7.263], [11.031, 0.624, 5.992], [1.731, 10.076, 3.136], [11.004, 7.503, 3.467], [4.574, 2.045, 9.804], [4.535, 1.852, 2.458], [5.895, 10.174, 7.714], [4.986, 8.284, 3.34], [0.213, 8.739, 9.862], [3.358, 6.902, 2.432], [4.671, 7.94, 5.6], [8.286, 5.052, 7.989], [0.701, 9.98, 6.828], [6.0, 1.104, 4.304], [8.334, 8.127, 0.754], [7.15, 5.327, 2.783], [2.348, 4.416, 0.859], [8.228, 0.514, 9.922], [9.463, 6.429, 9.829], [9.195, 5.255, 1.754], [1.398, 1.938, 2.529], [2.661, 11.106, 9.327], [6.974, 10.498, 5.489], [6.161, 4.831, 5.529], [7.579, 2.555, 7.185], [6.806, 8.051, 9.903], [2.177, 3.648, 9.163], [3.901, 2.139, 5.207], [8.792, 0.372, 6.778], [4.082, 10.361, 2.797], [6.63, 5.681, 9.858], [11.179, 0.324, 8.94], [9.137, 9.416, 8.158], [10.124, 3.026, 1.402], [0.049, 6.542, 0.472], [0.204, 5.663, 9.131], [5.25, 4.2, 1.709], [10.382, 2.453, 4.635], [0.255, 4.72, 3.062], [0.88, 11.177, 0.384], [3.548, 4.926, 6.753], [9.587, 0.792, 0.379], [5.502, 5.529, 7.857]]}}, "run_times": ["melt and quenches on learned NEPs in LAMMPS, and an anneal on PET-MAD-S 1.6, 6 runs (100 atoms): 3,334 to 4,359 s each on 4 vCPUs (AMD EPYC, Intel Xeon).", "r²SCAN+rVV10 relaxation in VASP, 6 runs (100 atoms): 315 to 835 s each on 16 vCPUs (AMD EPYC, Intel Xeon).", "r²SCAN response to a field in VASP, 4 runs (100 atoms): 899 to 2,763 s each on 16 vCPUs (AMD EPYC, Intel Xeon).", "r²SCAN+rVV10 force constants in VASP, 4 runs (100 atoms): 303 to 672 s each on 16 vCPUs (AMD EPYC, Intel Xeon).", "r²SCAN+rVV10 elastic constants in VASP, 6 runs (100 atoms): 518 to 1,194 s each on 16 vCPUs (AMD EPYC, Intel Xeon).", "HSE06 levels in VASP, 4 runs (100 atoms): 69 to 124 s each on 16 vCPUs (AMD EPYC, Intel Xeon).", "r²SCAN optical spectrum in VASP, 4 runs (100 atoms): 257 to 617 s each on 16 vCPUs (AMD EPYC, Intel Xeon)."]}